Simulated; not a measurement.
{"formula": "KCuF3", "space_group": "I4/mcm", "property": "relaxed structure and ground state", "method": {"name": "RPBE", "program": "dft", "in_general": "The crystal is relaxed with density functional theory in a plane-wave PAW code, using RPBE, a GGA functional, with spin. DFT starts from a learned potential's guess (PET-MAD or PET-OMat) where that lies near the starting structure, and from the starting structure too where the guess goes far. A few collinear magnetic orders are tried wherever a moment survives, and the relaxation keeps the starting symmetry unless such an order lowers it. All this is at 0 K, for perfectly ordered crystals, without zero-point energy, spin–orbit coupling, a Hubbard U or long-range dispersion forces."}, "structure": {"cell": {"a": 6.298, "c": 8.005}, "sites": [["K", "4a", 0, 0, 0.25], ["Cu", "4d", 0, 0.5, 0], ["F", "4b", 0, 0.5, 0.25], ["F", "8h", 0.2135, 0.7135, 0]], "relaxed_in": "RPBE", "starting_structure": "a measured one from the Crystallography Open Database", "before_relaxation": {"space_group": "I4/mcm", "cell": {"a": 5.86, "c": 7.853}, "sites": [["K", "4a", 0, 0, 0.25], ["Cu", "4d", 0, 0.5, 0], ["F", "4b", 0, 0.5, 0.25], ["F", "8h", 0.223, 0.723, 0]]}}, "values": {"volume_Å3_per_atom": 15.87, "density_g_per_cm3": 3.34, "formation_energy_eV_per_atom": -2.018, "band_gap_eV": 0.8, "least_direct_gap_eV": 0.8, "magnetic_order": "antiferromagnetic", "net_spin_moment_μB_per_formula_unit": 0.0, "largest_atomic_spin_moment_μB": 0.61}, "measured": ["Measured at an unlisted temperature: a = 5.860 Å and c = 7.853 Å (Physics and Chemistry of Minerals 23, 141, 1996; COD 9006349). The relaxed volume is 17.7% larger. In the measured cell, the relaxed fractional coordinates put every atom within 0.08 Å of its measured place."], "notes_on_the_results": {"notes": ["Relaxed KCuF₃: space group I4/mcm, 10 atoms in the primitive cell, 15.87 Å³ per atom, 3.34 g/cm³", "Neighbours: K has 12 F (8 at 3.01 and 4 at 3.15 Å) [KF₁₂ cuboctahedron]. Cu has 6 F (2 at 1.90, 2 at 2.00 and 2 at 2.55 Å) [CuF₆ octahedron, uneven bonds]. F1 has 2 Cu at 2.00 Å (180° apart) and 4 K at 3.15 Å. F2 has 2 Cu at 1.90 and 2.55 Å (180° apart) and 4 K at 3.01 Å. The shortest K–Cu distance is 3.73 Å.", "Formation energy: −2.018 eV per atom, from bcc K (space group Im-3m), fcc Cu (space group Fm-3m) and F₂ molecules.", "Magnetism: antiferromagnetic, with no net moment. Spins are opposed in all of the Cu–Cu pairs at 4.00 Å and in none at 4.45 Å. The spins form alternating (001) layers, 4.0 Å apart. The pairs that F bridges at over 140° are Cu–F–Cu at 4.00 Å (180°), all opposed. The moments within atomic spheres, whose radii are about 0.4 of each atom's shortest bond and so grow with it, are Cu ±0.61, F2 ±0.06 μB.", "This is the lowest state found from 13 collinear starts. On the structure relaxed from parallel spins, rougher runs with fewer k-points give the states these energies in meV per Cu, by the share of Cu–Cu pairs that are opposed: this order (all at 4.05 Å and none at 4.38 Å), −89; all at 4.05 Å and half at 4.38 Å, −80; all at 4.05 Å and all at 4.38 Å, −72; half at 4.05 Å and half at 4.38 Å, −48; parallel, 0. With each relaxed and with the full k-points, this state lies 97 meV per Cu below parallel spins. The list leaves out further states, from −11.2 up. In the list, the state at 0 is a metal.", "Band gap (RPBE): 0.80 eV, direct. That is in the zone of the magnetic cell, which is twice as large as the crystal's primitive cell and folds its bands."]}, "run_times": {"this_calculation": ["RPBE single point, 18 runs: from 4 s (10 atoms, 5×5×5 k-mesh, light settings) to 18 s (20 atoms, 64 k-points, spin-polarised, light settings) on 4 vCPUs, summing to 2.9 min.", "RPBE relaxation, 3 runs (spin-polarised): from 4 s (10 atoms, 7×7×7 k-mesh, 2 steps) to 15 s (10 atoms, 7×7×7 k-mesh, 10 steps) on 16 vCPUs, summing to 26 s.", "RPBE single point with band energies, 2 runs (20 atoms, 150 k-points, spin-polarised): 13 s (bands at 17 k-points) and 15 s (bands at 63 k-points) on 16 vCPUs (AMD EPYC).", "RPBE single point with band energies (20 atoms, 150 k-points, bands at 7 k-points, spin-polarised): 19 s on 4 vCPUs (AMD EPYC).", "Together these used 27 vCPU-minutes."]}}